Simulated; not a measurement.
{"formula": "CoGeTe", "space_group": "Pbca", "property": "spin–orbit splittings at the band edges", "method": {"name": "r²SCAN with spin–orbit coupling", "program": "dft", "known_error": "In our tests on 11 semiconductors with no atom heavier than tellurium, r²SCAN's split-off energies were typically 5% under the measured ones (in Carrier and Wei, arXiv:cond-mat/0403409), while its gaps are usually too narrow, and its spin splittings have had only one test against measurement (Sakano et al., arXiv:1205.3005)."}, "notes": ["The bands, and so the gap, were made self-consistent with spin–orbit coupling, with no atom moved.", "The crystal has an inversion, which with time reversal keeps every level twofold, so no band's spins are split.", "Coordinates of k are in the reciprocal axes of the conventional cell."], "caution": "The crystal's structure or ground state is in some doubt; see the notes after the results.", "structure": {"cell": {"a": 6.168, "b": 6.208, "c": 11.128}, "sites": [["Co", "8c", 0, 0.1105, 0.1108], ["Ge", "8c", 0.1631, 0.2256, 0.9315], ["Te", "8c", 0.1184, 0.0093, 0.6755]], "relaxed_in": "r²SCAN", "starting_structure": "a calculated one from the Materials Project"}, "values": {"r²SCAN_gap_without_the_coupling_eV": 0.25, "r²SCAN_gap_with_the_coupling_eV": 0.24, "valence_top_at": "near k = (0, 0.17, 0.16)", "conduction_bottom_at": "Γ", "valence_spin_splitting_meV": 0, "valence_spin_splitting_coefficient_α_eV_Å": 0, "conduction_spin_splitting_meV": 0, "conduction_spin_splitting_coefficient_α_eV_Å": 0}, "measured": ["Measured: band gap 0.6 eV (orthorhombic, approximate)."], "ground_state": {"method": "r²SCAN", "program": "dft", "energy_above_hull_meV_per_atom": 18, "magnetic_order": "none"}, "notes_on_the_results": {"notes": ["Without the coupling, neither edge is a threefold level that lies clear of the other bands, so no split-off energy is given.", "The remaining notes are on the crystal's structure and ground state.", "The ground state's band edges weren't searched for again with spin–orbit coupling, so its gap with that may be too wide.", "In r²SCAN, a gap as narrow as this crystal's is often half the real one, or less."]}, "run_times": {"this_property": ["r²SCAN+SOC single point with band energies (24 atoms, 36 k-points, with a search for the band edges over many further k-points): 35 s on 16 vCPUs (AMD EPYC)."]}}